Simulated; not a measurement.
{"formula": "BaNdGaO4", "space_group": "P2_12_12_1", "property": "point defect", "of": {"defect": "Nd vacancy"}, "method": {"name": "HSE06 supercell at one k-point, with the atoms held where r²SCAN left them after a search in PBEsol, and corrected for its size", "program": "VASP 6.6.1, with our DFT code for the band gap and the permittivities, and pydefect 0.10.1 for the correction", "known_error": "This sort of defect wasn't checked systematically, but donors' levels deeper than 0.1 eV were 0.3 eV from measured ones on average, and anion vacancies' 0.5 eV; it binds localised holes less deeply than our study in r²SCAN, by up to 2 eV in the widest gaps."}, "notes": ["Charges from +3 to −3 were calculated, in a supercell of 112 atoms whose images lie 12.2 Å apart. There, at one mean-value k-point, away from Γ, VASP relaxed 74 defect structures with PBEsol, and then, with r²SCAN, the best at each charge that the defect held. A relaxation stops, often at its first step in the second functional, once it is predicted to gain under 4 meV more in the first or 8 meV in the second, and that gain is counted. One that runs out of steps may have up to 50 meV left. The size correction (after Kumagai and Oba) uses a static permittivity of 17.2 to 19.2 by axis.", "At a charge of −1 or above, the vacancy's holes can bond the anions around it in many ways. So further starting structures brought those anions together, or moved one towards the empty site. The most promising new structures, if any, were also relaxed in r²SCAN, and count where it finds them clearly lower. A still lower one isn't ruled out.", "Only the nearest neighbours are listed, so longer bonds may be left out.", "The remaining notes are on the crystal's structure and ground state.", "Nd is calculated as trivalent, with its 4f electrons held in the core, so their moment and levels are left out. Its PAW file is pslibrary's, regenerated with an added f projector that was set by agreement with VASP.", "The gap in r²SCAN is usually too narrow, but the 4f levels that are left out, above all Pr's and Tb's, can really lie inside a wide gap, and make the real one narrower still."], "caution": "Some of these results are doubtful; see the notes after them.", "structure": {"cell": {"a": 5.861, "b": 7.113, "c": 9.942}, "sites": [["Ba", "4a", 0.0058, 0.0797, 0.4211], ["Nd", "4a", 0.0136, 0.2476, 0.7996], ["Ga", "4a", 0.0134, 0.5347, 0.4172], ["O", "4a", 0.0009, 0.9017, 0.9227], ["O", "4a", 0.1648, 0.7504, 0.4707], ["O", "4a", 0.2436, 0.4469, 0.3036], ["O", "4a", 0.2445, 0.9859, 0.183]], "relaxed_in": "r²SCAN", "starting_structure": "a measured one from the Crystallography Open Database"}, "values": {"host_band_gap_eV": 5.47, "stable_charges": null, "transition_levels": [{"charges": "+3/+2", "above_valence_band_eV": 0.62, "below_conduction_band_eV": 4.85}, {"charges": "+2/0", "above_valence_band_eV": null, "below_conduction_band_eV": null}, {"charges": "0/-1", "above_valence_band_eV": null, "below_conduction_band_eV": null}, {"charges": "-1/-3", "above_valence_band_eV": null, "below_conduction_band_eV": null}]}, "ground_state": {"method": "r²SCAN", "program": "our DFT code", "energy_above_hull_meV_per_atom": 0, "magnetic_order_without_4f_moments": "none"}, "notes_on_the_results": {"notes": ["VASP then ran HSE06 on eight of the defect's structures and on the perfect cell, with the atoms held. Those are the states that were stable in r²SCAN or might become so, and the hybrid hasn't tested any other charge. The valence-band top is the perfect cell's highest level, moved by r²SCAN's step from its k-point to the true top, and the gap of 5.5 eV is HSE06's by our DFT code. The 4f electrons of Nd are held in the core, so any band edge, level or trapping that they would bring is left out.", "The study in r²SCAN has these doubts. The closed shell at a charge of −1 came out unstable beside a stable open one, from whose structure it wasn't started. So a lower form or spin of it may have been missed, and its energy and levels aren't settled. With the Fermi level at the valence-band top, Ga on Nd's site and a distant vacancy of Ga together cost 2.1 eV less, so there this vacancy may turn into such a pair. By this method a hole also traps itself in the perfect crystal, by 0.59 eV, so no more than the rest of its depth binds it to the defect. The hybrid ran only on its structures, so a level beside a charge of −1 isn't settled here either.", "At a charge of +1 it was run only without spin, between two states that have spin. So a lower state there may have been missed, and the level that skips it isn't settled.", "As the Fermi level rises through the gap, the defect's charge seems to go from +3 to +2, then 0, then −1, then −3. (+3/+2) lies 0.62 eV above the valence-band top and 4.85 eV below the conduction-band bottom. (+2/0) isn't settled, and came out 1.09 eV above the valence-band top and 4.39 eV below the conduction-band bottom. It takes more than one electron at once, but there the charge +1 lies 0.08 eV higher, so near that a negative U isn't shown. (0/−1) isn't settled, and came out 1.31 eV above the valence-band top and 4.16 eV below the conduction-band bottom. (−1/−3) isn't settled, and came out 1.54 eV above the valence-band top and 3.93 eV below the conduction-band bottom. It takes more than one electron at once, but there the charge −2 lies 0.04 eV higher, so near that a negative U isn't shown.", "Counting from the valence-band top, the study from r²SCAN's energies, in the same gap, has (+3/+2) at 0.57 eV; (+2/+1) at 0.98 eV; (+1/0) at 1.03 eV; (0/−2) unsettled at 1.20 eV; (−2/−3) at 1.80 eV. That study's energy at a charge of −2 isn't plain r²SCAN's, whose self-interaction tends to spread a carrier. The trapped hole's energy is taken from its orbital, as calculated in the same structure without that carrier. Not all of that study's levels are settled.", "At a charge of −3, its 8 nearest O (at first 2.34 to 2.75 Å away) move by 0.1 to 0.5 Å outwards. At a charge of −1, one O atom nearby moves 1.2 Å, and then has 1 O at 1.51 Å. At a charge of 0, with one unpaired electron and 64% of the atoms' spin on one O, one O atom nearby moves 2.0 Å, and then has 1 O at 1.37 Å. At a charge of +2, with one unpaired electron and 86% of the atoms' spin on two O, one O atom nearby moves 2.1 Å, and then has 1 O at 1.49 Å, while 2 other O atoms move 1.8 Å, and 4 atoms have between them formed 2 O–O bonds of 1.38 to 1.49 Å. At a charge of +3, one O atom nearby moves 2.0 Å, and then has 2 O at 1.39 to 1.57 Å, while 2 other O atoms move 1.8 Å, and 4 atoms have between them formed 3 O–O bonds of 1.39 to 1.57 Å.", "At a charge of +2, HSE06 leaves a force of 1.6 eV/Å, net of any in the perfect cell, on an atom, so that state might gain up to some tenths of an eV by relaxing. With self-interaction taken out, the study in r²SCAN traps a hole 1.80 eV from the valence-band top, at a charge of −2. Methods can differ by half an eV or more on such a carrier, even on one structure.", "In the study in r²SCAN, the last hole at a charge of +3 is bound hardly more deeply, if at all, than one that traps itself in the perfect crystal, which gains 0.59 eV with its self-interaction avoided. So it may belong or pass to the host, and that charge may not be stable. HSE06 often makes so wide a gap too narrow, by a few tenths of an eV or, in the widest, by over 2 eV, so levels may lie further from one edge or both than is given, and one just inside the true gap may be missed."]}, "run_times": {"this_property": ["Our DFT code, r²SCAN single point (28 atoms, 24 k-points): 18 s on 4 vCPUs (AMD EPYC).", "Our DFT code, HSE06 single point with band energies (28 atoms, 18 k-points, bands at 2 k-points): 4.8 min on 16 vCPUs (Intel Xeon).", "Our DFT code, r²SCAN single point with band energies (28 atoms, 60 k-points, bands at 4 k-points): 39 s on 4 vCPUs (AMD EPYC).", "Our DFT code, r²SCAN DFPT Γ-point phonons, permittivity and Born charges with their ground state (28 atoms, 24 k-points, 96-point k-mesh for the field's response in a reduced basis): 17 min on 16 vCPUs (AMD EPYC).", "pydefect, finite-size charge corrections, 94 runs: 2 to 7 s each on 4 vCPUs, summing to 5.3 min.", "Its runs, timed or not, include those on the perfect crystal, and the semilocal search for the defect's structures."]}}